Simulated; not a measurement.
{"formula": "Sc2Pd3Sn2", "space_group": "R3m", "property": "Mössbauer parameters", "of": {"nucleus": "119Sn"}, "method": {"name": "r²SCAN", "program": "dft", "known_error": "In our tests its isomer shifts missed 27 measured ones by 0.12 mm/s on average, and its splittings were typically a quarter off, and too large for tin(II)."}, "notes": ["The parameters are for atoms at rest. Velocities are for the γ ray of 23.87 keV. The splitting has the sign of eQVzz, for the excited level's tabulated quadrupole moment Q of −132 mb (Stone, IAEA, INDC(NDS)-0833, 2021). A site's number counts its element's sites in the structure's order.", "The isomer shift is against CaSnO₃ or SnO₂, from the density at the nucleus by a straight line that is fitted to the measured shifts of 27 sites. How well it ranks similar crystals hasn't been tested.", "Spin–orbit coupling is left out, which can move the gradients at and beside Sn. In our tests it moved some heavy elements' by next to nothing, and Bi's in Bi₂Se₃ by over half."], "structure": {"cell": {"a": 4.567, "c": 22.297}, "sites": [["Sc", "3a", 0, 0, 0], ["Sc", "3a", 0, 0, 0.4914], ["Pd", "3a", 0, 0, 0.1218], ["Pd", "3a", 0, 0, 0.6206], ["Pd", "3a", 0, 0, 0.8723], ["Sn", "3a", 0, 0, 0.2488], ["Sn", "3a", 0, 0, 0.7443]], "relaxed_in": "r²SCAN", "starting_structure": "a guess, made by putting other elements into another crystal's structure, and relaxing or resizing it with learned potentials"}, "values": {"sites": {"Sn1": {"isomer_shift_mm_per_s": 1.49, "quadrupole_splitting_mm_per_s": -0.09, "Vzz_1e21_V_per_m2": 1.14, "asymmetry": 0, "Vzz_axis": "along c (towards a neighbouring Pd)"}, "Sn2": {"isomer_shift_mm_per_s": 1.64, "quadrupole_splitting_mm_per_s": -0.01, "Vzz_1e21_V_per_m2": 0.103, "asymmetry": 0, "Vzz_axis": "along c (towards a neighbouring Pd)"}}, "mean_isomer_shift_mm_per_s": 1.56}, "ground_state": {"method": "r²SCAN", "program": "dft", "energy_above_hull_meV_per_atom": 0, "magnetic_order": "none"}, "notes_on_the_results": {"notes": ["By Löwdin's projections, Sn1's valence shell holds 1.38 s and 3.19 p electrons, of which the p orbital along the axis of Vzz holds 1.07 electrons, and the two across it 1.06 each on average; Sn2's valence shell holds 1.43 s and 3.23 p electrons, of which the p orbital along the axis of Vzz holds 1.07 electrons, and the two across it 1.08 each on average. These counts move charge from anions to cations, so they compare only between sites with like neighbours, and to about 0.03 electron. In our tests an imbalance of under 0.2 electron followed the gradient poorly. In a few test crystals an s electron was worth about +3.6 mm/s of shift, and a p electron −0.4."]}, "run_times": {"this_property": ["r²SCAN single point with electric field gradients (7 atoms, 2,916 k-points): 20 s on 16 vCPUs (AMD EPYC).", "r²SCAN single point with electric field gradients (7 atoms, 1,372 k-points): 20 s on 4 vCPUs (AMD EPYC).", "r²SCAN single point (7 atoms, 864 k-points): 21 s on 4 vCPUs (AMD EPYC).", "Together these used 8.1 vCPU-minutes."]}}